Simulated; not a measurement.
{"formula": "Ru2InSn", "space_group": "P4/mmm", "property": "Mössbauer parameters", "of": {"nucleus": "99Ru"}, "method": {"name": "r²SCAN", "program": "dft", "known_error": "In our tests its isomer shifts missed 11 measured ones by 0.06 mm/s on average, of a range of 1.9."}, "notes": ["The parameters are for atoms at rest. Velocities are for the γ ray of 89.4 keV. The coupling is eQVzz, for the excited level's tabulated quadrupole moment Q of +231 mb (Stone, IAEA, INDC(NDS)-0833, 2021).", "The isomer shift is against Ru metal, from the density at the nucleus by a straight line that is fitted to the measured shifts of 11 sites. Four of those are complex ions, which we calculated in salts of our own choice. We haven't compared this nucleus's calculated couplings with measured ones.", "Spin–orbit coupling is left out, which can move the gradients at and beside In and Sn. In our tests it moved some heavy elements' by next to nothing, and Bi's in Bi₂Se₃ by over half."], "values": {"sites": {"Ru": {"isomer_shift_mm_per_s": -0.78, "quadrupole_coupling_mm_per_s": -0.01, "Vzz_1e21_V_per_m2": -0.138, "asymmetry": 0, "Vzz_axis": "along c"}}}, "structure": {"cell": {"a": 3.194, "c": 6.415}, "sites": [["Ru", "2g", 0, 0, 0.2587], ["In", "1c", 0.5, 0.5, 0], ["Sn", "1d", 0.5, 0.5, 0.5]], "relaxed_in": "r²SCAN", "starting_structure": "a calculated one from the Alexandria database"}, "ground_state": {"method": "r²SCAN", "program": "dft", "energy_above_hull_meV_per_atom": 63, "magnetic_order": "none"}, "notes_on_the_results": {"notes": ["By Löwdin's projections, Ru's d orbitals hold 7.67 electrons, and dxy + dx²−y² − (dxz + dyz)/2 − dz² is −0.01, with z along the axis of Vzz. These counts move charge from anions to cations, so they compare only between sites with like neighbours, and to about 0.03 electron. A positive imbalance makes Vzz more positive, but uneven p orbitals, which aren't counted, often outweigh it."]}, "run_times": {"this_property": ["r²SCAN single point with electric field gradients (4 atoms, 15,000 k-points): 16 s on 16 vCPUs (Intel Xeon).", "r²SCAN single point with electric field gradients (4 atoms, 5,832 k-points): 21 s on 4 vCPUs (Intel Xeon).", "r²SCAN single point (4 atoms, 3,150 k-points): 24 s on 4 vCPUs (Intel Xeon).", "Together these used 7.3 vCPU-minutes."]}}